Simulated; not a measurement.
{"formula": "C12H17N4O6P", "space_group": "Pmn2_1", "property": "spin–orbit splittings at the band edges", "method": {"name": "r²SCAN with spin–orbit coupling", "program": "dft", "known_error": "In our tests on 11 semiconductors with no atom heavier than tellurium, r²SCAN's split-off energies were typically 5% under the measured ones (in Carrier and Wei, arXiv:cond-mat/0403409), while its gaps are usually too narrow, and its spin splittings have had only one test against measurement (Sakano et al., arXiv:1205.3005)."}, "notes": ["The bands, and so the gap, were made self-consistent with spin–orbit coupling, with no atom moved.", "The remaining notes are on the crystal's structure and ground state.", "In a crystal of molecules, the gap in r²SCAN+rVV10 was typically 35 to 45% narrower than by G₀W₀ in our tests."], "values": {"r²SCAN_gap_without_the_coupling_eV": 2.96, "r²SCAN_gap_with_the_coupling_eV": 2.96, "valence_top_at": "Γ", "conduction_bottom_at": "Γ", "valence_spin_splitting_meV": 0, "valence_spin_splitting_coefficient_α_eV_Å": "under 0.05", "conduction_spin_splitting_meV": 0, "conduction_spin_splitting_coefficient_α_eV_Å": "under 0.05"}, "structure": {"cell": {"a": 22.136, "b": 4.528, "c": 7.08}, "sites": [["C", "4b", 0.1152, 0.0845, 0], ["C", "4b", 0.1422, 0.7299, 0.2648], ["C", "4b", 0.1517, 0.8629, 0.0728], ["C", "4b", 0.1708, 0.0991, 0.7181], ["C", "4b", 0.1988, 0.7605, 0.9603], ["C", "4b", 0.2088, 0.879, 0.7822], ["H", "2a", 0, 0.4141, 0.2213], ["H", "2a", 0, 0.3769, 0.442], ["H", "2a", 0, 0.9918, 0.8011], ["H", "4b", 0.0667, 0.9897, 0.3207], ["H", "4b", 0.0771, 0.1822, 0.073], ["H", "4b", 0.0861, 0.7354, 0.4932], ["H", "4b", 0.0945, 0.3702, 0.7737], ["H", "4b", 0.1745, 0.2058, 0.5812], ["H", "4b", 0.2279, 0.5867, 0.0132], ["H", "4b", 0.2459, 0.7997, 0.6968], ["P", "2a", 0, 0.6801, 0.8105], ["O", "2a", 0, 0.267, 0.3245], ["O", "2a", 0, 0.5878, 0.0145], ["O", "4b", 0.0568, 0.5856, 0.7009], ["O", "4b", 0.1769, 0.5331, 0.3203], ["N", "4b", 0.0964, 0.8335, 0.3664], ["N", "4b", 0.1256, 0.194, 0.8282]], "relaxed_in": "r²SCAN+rVV10", "starting_structure": "a measured one from the Crystallography Open Database"}, "ground_state": {"method": "r²SCAN+rVV10", "program": "dft", "energy_above_hull_meV_per_atom": 187, "magnetic_order": "none"}, "notes_on_the_results": {"notes": ["Without the coupling, neither edge is a threefold level that lies clear of the other bands, so no split-off energy is given.", "Spins at the valence edge: the band's two branches lie within 1 meV of each other. Near Γ they have no splitting that is linear in k, or one with a coefficient under 0.05 eV Å.", "Spins at the conduction edge: the band's two branches lie within 1 meV of each other. Near Γ they have no splitting that is linear in k, or one with a coefficient under 0.05 eV Å."]}, "run_times": {"this_property": ["r²SCAN single point, 2 runs (80 atoms): 19 s (18 k-points) and 49 s (60 k-points) on 16 vCPUs (Intel Xeon).", "r²SCAN single point with band energies, 3 runs (80 atoms, 18 k-points): from 15 s (bands at 9 k-points) to 37 s (bands at 57 k-points) on 16 vCPUs, summing to 77 s.", "r²SCAN+SOC single point with band energies (80 atoms, 18 k-points, with a search for the band edges over many further k-points): 2.6 min on 16 vCPUs (AMD EPYC).", "Together these used 80 vCPU-minutes."]}}